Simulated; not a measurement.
{"formula": "Cu4InGa", "space_group": "F-43m", "property": "optical response and colour of a metal", "method": {"name": "r²SCAN", "program": "dft", "known_error": "In our tests on 21 metals, its reflectance near 633 nm missed the measured one by 4 percentage points in the median, but by 19 to 28 in copper, TiN and AuAl₂, and in an earlier test by 38 in VN."}, "notes": ["The spectrum is that of independent particles, without local fields or spin–orbit coupling. The free electrons' damping isn't calculated, but taken as 0.1 eV. The transitions between bands are smeared by 0.1 eV, and their lifetimes, which would smooth peaks and dips, are left out.", "A reflectance is a flat surface's at normal incidence, and the colour is that of its mirror reflection in daylight. They and ε are means over polarisations. The film is free-standing and has that mean ε, and the sunlight is AM1.5G. The sphere is far smaller than the wavelength, and a value for a range is a mean over photon energy.", "r²SCAN puts the filled d bands of Cu too high, so any transitions from them begin too low, in a true metal by some tenths of an eV.", "The lowest plasmon is taken as the first energy at which ε₁ rises through zero with an ε₂ under 2, or under 5 if that zero is sharp. The strongest peak of energy loss can lie far higher. Over 8 eV ε₁ often grazes zero, so the plasmon can be many eV wide, and another zero could have counted. Its energy hasn't been tested against measurement."], "values": {"unscreened_plasma_energy_of_free_electrons_eV": 6.53, "lowest_plasmon_eV": 13.86, "interband_onset_eV": null, "reflectance_percent": {"450 nm": 67, "550 nm": 66, "633 nm": 72, "650 nm": 74}, "permittivity_at_633_nm": {"ε1": -16, "ε2": 17}, "interband_ε2": {"0.5 eV": 67, "0.75 eV": 63, "1 eV": 69, "1.25 eV": 67, "1.5 eV": 27, "2 eV": 16, "3 eV": 10, "5 eV": 7.0}, "plasmonic_quality_−ε1/ε2_at_633_nm": 0.91, "colour_CIELAB": {"L*": 86, "a*": 3, "b*": 0, "C*": 3}, "sunlight_absorbed_by_an_opaque_piece_percent": 25, "daylight_through_a_10_nm_film_percent": 22, "absorption_of_a_small_sphere_in_water_um2_per_um3": {"400 to 700 nm": 14, "700 to 1350 nm": 2.2}, "mean_interband_ε2_from_800_to_2500_nm": 60}, "structure": {"cell": {"a": 6.924}, "sites": [["Cu", "16e", 0.6248, 0.6248, 0.6248], ["In", "4a", 0, 0, 0], ["Ga", "4c", 0.25, 0.25, 0.25]], "relaxed_in": "r²SCAN", "starting_structure": "a calculated one from the Alexandria database"}, "ground_state": {"method": "r²SCAN", "program": "dft", "energy_above_hull_meV_per_atom": 87, "magnetic_order": "none"}, "notes_on_the_results": {"notes": ["With the transitions between bands, the lowest plasmon lies at 13.86 eV, where the mean ε₁ rises through zero and ε₂, with the free electrons' part, is 0.81.", "Up to 8 eV, the mean ε₂ of the transitions between bands has local peaks of 76 at 0.9 eV and 9.4 at 4.2 eV. It is already over 1 at 0.3 eV, the lowest energy that is looked at, so no onset is given. A clear window, in which it stays under 1 just above the plasmon, is looked for only where the plasmon lies under 5 eV.", "Between 0.5 and 5 eV, a small sphere of it in water absorbs with its most prominent peak at 3.76 eV, where its cross-section for each volume is 58 μm² per μm³ and ε is −3.5 + 7.0i. By 5 eV that cross-section has risen further, to 75. The sphere's plasmon needs ε₁ near −3.5 and a small ε₂."]}, "run_times": {"this_property": ["r²SCAN single point with independent-particle optics (6 atoms, 9×9×9 k-mesh, 79 bands, k·p interpolation between the k-points): 32 s on 4 vCPUs (AMD EPYC)."]}}